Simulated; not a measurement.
{"formula": "RbBO2", "space_group": "R-3c", "property": "relaxed structure and ground state", "method": {"name": "r²SCAN", "program": "ABINIT 10.8.3", "in_general": "The crystal is relaxed with density functional theory in ABINIT, a plane-wave PAW code, using r²SCAN, a meta-GGA functional, with spin. DFT starts from a learned potential's guess (PET-MAD or PET-OMat) where that lies near the starting structure, and from the starting structure too where the guess goes far. A few collinear magnetic orders are tried wherever a moment survives, and the relaxation keeps the starting symmetry unless such an order lowers it. All this is at 0 K, for perfectly ordered crystals, without zero-point energy, spin–orbit coupling, a Hubbard U or long-range dispersion forces. ABINIT's PAW files are the JTH set, which was made with PBE.", "caveats": ["With this program's PAW files, the formation energies of some oxides, nitrides and fluorides lay 0.04 to 0.07 eV per atom from another program's in tests."]}, "structure": {"cell": {"a": 13.201, "c": 7.752}, "sites": [["Rb", "18e", 0.4384, 0, 0.25], ["B", "18e", 0.1097, 0, 0.25], ["O", "18e", 0.2094, 0, 0.25], ["O", "18e", 0.8954, 0, 0.25]], "relaxed_in": "r²SCAN", "starting_structure": "a measured one from the Crystallography Open Database", "before_relaxation": {"space_group": "R-3c", "cell": {"a": 13.157, "c": 7.743}, "sites": [["Rb", "18e", 0.4382, 0, 0.25], ["B", "18e", 0.1092, 0, 0.25], ["O", "18e", 0.2091, 0, 0.25], ["O", "18e", 0.8954, 0, 0.25]]}}, "values": {"volume_Å3_per_atom": 16.25, "density_g_per_cm3": 3.28, "formation_energy_eV_per_atom": -2.427, "band_gap_eV": 4.53, "least_direct_gap_eV": 4.53, "magnetic_order": "none"}, "measured": ["Measured at an unlisted temperature: a = 13.157 Å and c = 7.743 Å (Schmid and Schnick, Acta Crystallographica C, 2004; COD 2014187). The relaxed volume is 0.8% larger. In the measured cell, the relaxed fractional coordinates put every atom within 0.01 Å of its measured place."], "notes_on_the_results": {"notes": ["Relaxed RbBO₂: space group R-3c, 24 atoms in the primitive cell, 16.25 Å³ per atom, 3.28 g/cm³", "Neighbours: Rb has 7 O at 2.91 to 3.02 Å. B has 3 O (1 at 1.32 and 2 at 1.42 Å). O1 has 1 B at 1.32 Å and 5 Rb (2 at 2.91, 2 at 3.00 and 1 at 3.02 Å). O2 has 2 B at 1.42 Å (125° apart) and 2 Rb at 2.92 Å. The shortest Rb–B distance is 3.25 Å and Rb–Rb 3.53 Å.", "Formation energy: −2.427 eV per atom, from bcc Rb (space group Im-3m), α-rhombohedral B (space group R-3m) and O₂ molecules.", "Magnetism: no moments survive from a start with parallel spins.", "Band gap (r²SCAN): 4.53 eV, direct, at Γ."]}, "run_times": {"this_calculation": ["The learned potential PET-MAD, first guess at the structure, which DFT may not use (24 atoms): 9 s on 4 vCPUs (AMD EPYC).", "ABINIT, r²SCAN single point, 2 runs (24 atoms): 15 min (4×4×4 k-mesh) and 16 min (3×3×3 k-mesh, spin-polarised, light settings) on 16 vCPUs (AMD EPYC).", "The learned potential PET-OMat, finite-difference Hessian to precondition DFT's relaxation (24 atoms): 11 s on 4 vCPUs (Intel Xeon).", "ABINIT, r²SCAN relaxation (24 atoms, 3×3×3 k-mesh, 3 steps): 17 min on 16 vCPUs (AMD EPYC).", "ABINIT, r²SCAN single point with band energies (24 atoms, 3×3×3 k-mesh, bands at 47 k-points): 6.0 min on 16 vCPUs (AMD EPYC).", "Together these used 14 vCPU-hours."]}}